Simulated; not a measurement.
{"material": "ZrC on F-terminated diamond(110)", "family": "contacts to diamond", "design": {"semiconductor": "diamond", "face": "(110)", "contact": "ZrC", "termination": "F"}, "name": "ZrC on F-terminated diamond(110)", "semiconductor": "diamond", "semiconductor_face": "(110)", "contact": "ZrC", "contact_structure": "rock salt", "contact_space_group": "Fm-3m", "spin": "none, so any magnetic order is left out", "terminating_element": "F", "segregated_element": null, "method": "Periodic cells of alternating semiconductor and contact, each with two interfaces and its own orientation of the contact, which takes the strain. The learned potential PET-MAD chose each cell's endings and arrangement. Our DFT code then relaxed all but the semiconductor's middle in r²SCAN (PAW, 480 eV). A barrier joins r²SCAN's Fermi level to the bulk's HSE06 band edges through the electrostatic potential in that middle, with spin–orbit coupling in the valence edge. It and the interface energy are means of the cell's two interfaces. The interface energy is against the bulk semiconductor and the strained contact, whose strain energy is the learned potential's, at the chemical potentials given, which are in the middle of any range that is left free, and against the pure element for any added atoms. That with no reservoir has each cell at the potentials that favour it least, of those that the two crystals allow. A relaxation has settled once its forces are under 0.12 eV/Å and the next step promises under 0.03 eV, or once they are under 0.35 eV/Å and two steps have gained under 0.03 eV.", "check_against_measurements": {"summary": "This method failed its comparison with measurements on such contacts. Against published hole barriers of 38 contacts on bare or terminated diamond, it was 0.62 eV off (root mean square), and 0.31 eV too high on average. The difference between two contacts or terminations was 0.66 eV off, which ties with the 0.67 eV of predicting none. Compounds and interface energies are unchecked. That comparison came before terminated faces were made to keep their order, and a rerun of most of those cases was no better. The calculated gap is 5.30 eV, against a measured 5.47 (as quoted by Baumann and Nemanich, Journal of Applied Physics 83, 2072, 1998). So these values are this method's, and aren't known to be a real contact's.", "properties": {}}, "notes": ["the interface energy includes the added atoms' binding, against their own gas or crystal, so it can be negative", "every interface is clean and at 0 K; the search lets the outer 3 to 4 Å of each crystal mix, which for a reactive metal can take up most or all of the contact, as that may be only 11 Å thick", "the search is short and can miss the lowest arrangement, and the barriers have no image lowering or band bending", "the k-mesh is shifted to leave out the zone's centre, so states at a band's very edge aren't sampled; a negative barrier means that the Fermi level lies in the band, and its size is rough", "VASP supplied the band edges' small steps from the k-mesh to the true extrema, and the spin–orbit shift", "each face has one terminating atom for each of its outer atoms, and the search favoured arrangements that keep that layer on it under the contact"], "caution": "Some of these results are doubtful; see the notes after them.", "electron_barrier_eV": 0.45, "hole_barrier_eV": 4.85, "hse06_band_gap_eV": 5.3, "interface_energy_J_per_m2": -3.0, "interface_energy_with_no_reservoir_J_per_m2": -3.0, "values_are": "means over the cells", "cells_without_a_result": 0, "barrier_standard_error_eV": 0.16, "barrier_standard_error_is": "from the 0.23 eV by which such a contact's cells usually scatter", "chemical_potentials_against_the_elements_eV": {"C": 0.0, "Zr": -2.13}, "cells": [{"contact_face": "(100)", "contact_strains_percent": [1.4, -4.4], "area_angstrom2": 53.8, "formula": "C222F24Zr30", "electron_barrier_eV": 0.34, "hole_barrier_eV": 4.96, "interface_energy_J_per_m2": -3.1, "k_mesh": [4, 4, 1], "largest_force_eV_per_angstrom": 0.385, "relaxation_settled": false, "thickest_mixed_layer_angstrom": 0.0, "contact_atoms": 60, "contact_atoms_over_3.6_angstrom_from_the_semiconductors": 60, "structure_from_the_learned_potential": {"lattice_angstrom": [[0.0, 7.121, 0.0], [-7.553, 0.0, 0.0], [1.558, -0.481, 38.449]], "species": ["C", "C", "C", "C", "C", "Zr", "Zr", "Zr", "Zr", "Zr", "C", "C", "C", "C", "C", "Zr", "Zr", "Zr", "Zr", "Zr", "F", "F", "F", "F", "F", "F", "F", "F", "F", "F", "F", "F", "C", "C", "C", "C", "C", "C", "C", "C", "C", "C", "C", "C", "C", "C", "C", "C", "C", "C", "C", "C", "C", "C", "C", "C", "C", "C", "C", "C", "C", "C", "C", "C", "C", "C", "C", "C", "C", "C", "C", "C", "C", "C", "C", "C", "C", "C", "C", "C", "C", "C", "C", "C", "C", "C", "C", "C", "C", "C", "C", "C", "C", "C", "C", "C", "C", "C", "C", "C", "C", "C", "C", "C", "C", "C", "C", "C", "C", "C", "C", "C", "C", "C", "C", "C", "C", "C", "C", "C", "C", "C", "C", "C", "C", "C", "C", "C", "C", "C", "C", "C", "C", "C", "C", "C", "C", "C", "C", "C", "C", "C", "C", "C", "C", "C", "C", "C", "C", "C", "C", "C", "C", "C", "C", "C", "C", "C", "C", "C", "C", "C", "C", "C", "C", "C", "C", "C", "C", "C", "C", "C", "C", "C", "C", "C", "C", "C", "C", "C", "C", "C", "C", "C", "C", "C", "C", "C", "C", "C", "C", "C", "C", "C", "C", "C", "C", "C", "C", "C", "C", "C", "C", "C", "C", "C", "C", "C", "C", "C", "C", "C", "C", "C", "C", "C", "C", "C", "C", "C", "C", "C", "C", "C", "F", "F", "F", "F", "F", "F", "F", "F", "F", "F", "F", "F", "Zr", "Zr", "Zr", "Zr", "Zr", "C", "C", "C", "C", "C", "Zr", "Zr", "Zr", "Zr", "Zr", "C", "C", "C", "C", "C", "Zr", "Zr", "Zr", "Zr", "Zr", "C", "C", "C", "C", "C", "Zr", "Zr", "Zr", "Zr", "Zr", "C", "C", "C", "C", "C"], "cartesian_positions_angstrom": [[-4.021, 1.181, -15.646], [-7.046, 6.874, -15.644], [-5.533, 4.027, -15.64], [-1.002, 2.602, -15.641], [-2.512, 5.453, -15.64], [-6.292, 1.891, -15.673], [-4.779, 6.167, -15.672], [-0.251, 4.74, -15.67], [-1.759, 0.468, -15.67], [-3.267, 3.319, -15.67], [-6.288, 1.888, -13.394], [-0.242, 4.734, -13.392], [-4.775, 6.169, -13.391], [-3.266, 3.323, -13.39], [-1.755, 0.469, -13.39], [-5.534, 4.027, -13.316], [-4.021, 1.187, -13.314], [-7.049, 6.868, -13.311], [-1.0, 2.598, -13.294], [-2.516, 5.459, -13.292], [-3.791, 1.315, -10.682], [-7.559, 6.699, -10.673], [-5.037, 3.152, -10.648], [-6.293, 4.862, -10.637], [-2.522, 6.716, -10.634], [-1.279, 4.864, -10.653], [-3.776, 4.854, -10.637], [-7.557, 3.15, -10.635], [-1.252, 1.292, -10.63], [-2.494, 3.149, -10.63], [-6.306, 1.304, -10.625], [-5.03, 6.728, -10.619], [-7.554, 6.199, -9.386], [-3.782, 1.809, -9.393], [-2.517, 2.631, -9.372], [-5.038, 2.644, -9.382], [-6.293, 5.372, -9.374], [-1.268, 5.369, -9.379], [-6.296, 1.816, -9.369], [-2.525, 6.199, -9.371], [-3.777, 5.37, -9.37], [-7.559, 2.636, -9.364], [-1.259, 1.808, -9.366], [-5.036, 6.203, -9.369], [-7.556, 0.017, -8.188], [-3.779, 0.874, -8.193], [-3.782, 4.434, -8.182], [-6.295, 4.434, -8.182], [-5.034, 3.572, -8.185], [-1.26, 0.874, -8.175], [-1.262, 4.44, -8.178], [-2.523, 3.57, -8.18], [-6.292, 0.879, -8.179], [-2.517, 0.015, -8.182], [-5.035, 0.01, -8.176], [-7.557, 3.576, -8.175], [-3.778, 1.78, -6.925], [-7.556, 6.228, -6.922], [-6.293, 5.343, -6.916], [-1.262, 5.342, -6.921], [-1.26, 1.779, -6.916], [-3.779, 5.339, -6.922], [-5.037, 2.67, -6.924], [-2.516, 2.666, -6.916], [-5.035, 6.229, -6.919], [-2.52, 6.227, -6.915], [-0.002, 2.666, -6.915], [-6.294, 1.781, -6.918], [-1.264, 4.447, -5.664], [-7.554, 0.005, -5.661], [-7.554, 3.567, -5.659], [-5.036, 7.123, -5.662], [-6.296, 4.447, -5.662], [-2.522, 3.561, -5.661], [-1.26, 0.884, -5.659], [-5.038, 3.561, -5.663], [-2.519, 7.124, -5.659], [-3.779, 4.446, -5.662], [-3.777, 0.885, -5.662], [-6.296, 0.886, -5.662], [-7.553, 6.229, -4.405], [-7.551, 2.669, -4.404], [-6.293, 5.344, -4.403], [-3.778, 5.342, -4.406], [-2.519, 6.231, -4.4], [-5.036, 2.67, -4.402], [-3.777, 1.782, -4.407], [-2.519, 2.67, -4.403], [-6.294, 1.779, -4.402], [-1.259, 5.343, -4.405], [-5.035, 6.232, -4.4], [-1.258, 1.784, -4.402], [0.0, 0.0, -3.147], [-1.259, 4.451, -3.147], [0.0, 3.561, -3.147], [-1.259, 0.89, -3.147], [-5.036, 0.0, -3.147], [-6.294, 4.451, -3.147], [-5.036, 3.561, -3.147], [-6.294, 0.89, -3.147], [-2.518, 0.0, -3.147], [-3.777, 4.451, -3.147], [-2.518, 3.561, -3.147], [-3.777, 0.89, -3.147], [-6.294, 1.78, -1.888], [0.0, 6.231, -1.888], [-6.294, 5.341, -1.888], [0.0, 2.67, -1.888], [-3.777, 1.78, -1.888], [-5.036, 6.231, -1.888], [-3.777, 5.341, -1.888], [-5.036, 2.67, -1.888], [-1.259, 1.78, -1.888], [-2.518, 6.231, -1.888], [-1.259, 5.341, -1.888], [-2.518, 2.67, -1.888], [-5.036, 3.561, -0.629], [-6.294, 0.89, -0.629], [-5.036, 0.0, -0.629], [-6.294, 4.451, -0.629], [-2.518, 3.561, -0.629], [-3.777, 0.89, -0.629], [-2.518, 0.0, -0.629], [-3.777, 4.451, -0.629], [0.0, 3.561, -0.629], [-1.259, 0.89, -0.629], [0.0, 0.0, -0.629], [-1.259, 4.451, -0.629], [-3.777, 5.341, 0.629], [-5.036, 2.67, 0.629], [-3.777, 1.78, 0.629], [-5.036, 6.231, 0.629], [-1.259, 5.341, 0.629], [-2.518, 2.67, 0.629], [-1.259, 1.78, 0.629], [-2.518, 6.231, 0.629], [-6.294, 5.341, 0.629], [-7.553, 2.67, 0.629], [-6.294, 1.78, 0.629], [-7.553, 6.231, 0.629], [-2.518, 0.0, 1.888], [-3.777, 4.451, 1.888], [-2.518, 3.561, 1.888], [-3.777, 0.89, 1.888], [0.0, 0.0, 1.888], [-1.259, 4.451, 1.888], [0.0, 3.561, 1.888], [-1.259, 0.89, 1.888], [-5.036, 0.0, 1.888], [-6.294, 4.451, 1.888], [-5.036, 3.561, 1.888], [-6.294, 0.89, 1.888], [-1.259, 1.78, 3.147], [-2.518, 6.231, 3.147], [-1.259, 5.341, 3.147], [-2.518, 2.67, 3.147], [-6.294, 1.78, 3.147], [-7.553, 6.231, 3.147], [-6.294, 5.341, 3.147], [-7.553, 2.67, 3.147], [-3.777, 1.78, 3.147], [-5.036, 6.231, 3.147], [-3.777, 5.341, 3.147], [-5.036, 2.67, 3.147], [-0.002, 3.562, 4.404], [-5.035, 0.001, 4.401], [-5.034, 3.566, 4.411], [-2.519, 3.56, 4.405], [-1.264, 0.89, 4.407], [-7.554, 0.005, 4.407], [-1.259, 4.447, 4.402], [-3.776, 4.45, 4.402], [-2.522, 0.002, 4.402], [-6.292, 0.892, 4.402], [-6.296, 4.449, 4.404], [-3.78, 0.892, 4.399], [-5.036, 6.229, 5.657], [-6.295, 1.786, 5.662], [-0.003, 2.667, 5.661], [-3.78, 1.785, 5.662], [-2.52, 2.665, 5.666], [-2.522, 6.228, 5.66], [-1.261, 5.346, 5.659], [-7.554, 6.229, 5.665], [-1.26, 1.783, 5.662], [-5.038, 2.669, 5.666], [-6.294, 5.346, 5.667], [-3.779, 5.345, 5.658], [-7.555, 3.561, 6.916], [-5.038, -0.0, 6.913], [-1.262, 4.447, 6.915], [-3.782, 0.884, 6.919], [-6.3, 0.885, 6.916], [-5.039, 3.563, 6.923], [-2.523, -0.002, 6.918], [-1.265, 0.884, 6.921], [-7.556, -0.003, 6.926], [-2.517, 3.561, 6.918], [-3.779, 4.447, 6.916], [-6.3, 4.446, 6.924], [-7.559, 2.655, 8.172], [-1.262, 5.35, 8.173], [-5.039, 6.216, 8.168], [-3.782, 1.796, 8.181], [-2.519, 6.213, 8.174], [-6.301, 1.794, 8.178], [-5.043, 2.658, 8.181], [-1.264, 1.792, 8.183], [-2.526, 2.655, 8.183], [-3.775, 5.355, 8.184], [-6.295, 5.355, 8.19], [-7.558, 6.211, 8.186], [-1.267, 4.415, 9.359], [-5.035, 0.033, 9.35], [-3.778, 0.854, 9.37], [-7.564, 3.589, 9.361], [-6.292, 0.859, 9.368], [-2.517, 0.027, 9.368], [-5.045, 3.59, 9.382], [-2.522, 3.591, 9.371], [-1.258, 0.854, 9.376], [-6.307, 4.415, 9.384], [-3.786, 4.42, 9.385], [0.005, 0.029, 9.38], [-5.045, 6.623, 10.599], [-1.255, 4.943, 10.604], [-2.518, 6.63, 10.631], [-7.562, 3.063, 10.622], [-6.295, 1.371, 10.631], [-5.031, 3.077, 10.643], [-2.503, 3.074, 10.643], [-3.783, 1.361, 10.645], [-1.274, 1.354, 10.646], [-3.787, 4.915, 10.661], [-6.328, 4.916, 10.676], [-7.527, 6.654, 10.678], [-6.246, 4.259, 13.273], [-4.729, 1.41, 13.288], [-0.201, 7.119, 13.28], [-3.225, 5.687, 13.301], [-1.718, 2.844, 13.294], [-5.485, 6.396, 13.373], [-6.998, 2.129, 13.372], [-0.958, 4.98, 13.373], [-3.977, 3.547, 13.38], [-2.467, 0.706, 13.379], [-7.001, 2.129, 15.657], [-5.494, 6.399, 15.658], [-0.955, 4.978, 15.658], [-3.983, 3.551, 15.661], [-2.468, 0.704, 15.662], [-3.222, 5.686, 15.63], [-6.245, 4.262, 15.632], [-1.711, 2.84, 15.632], [-4.733, 1.412, 15.631], [-0.2, 7.112, 15.634], [-3.223, 5.688, 18.031], [-1.712, 2.841, 18.03], [-0.201, 7.113, 18.03], [-6.245, 4.264, 18.03], [-4.735, 1.415, 18.03], [-6.998, 2.126, 18.043], [-5.487, 6.398, 18.042], [-3.976, 3.55, 18.043], [-2.465, 0.702, 18.042], [-0.955, 4.975, 18.043], [-3.978, 3.55, 20.406], [-2.467, 0.703, 20.405], [-0.956, 4.975, 20.406], [-6.999, 2.126, 20.406], [-5.489, 6.398, 20.405], [-0.199, 7.109, 20.395], [-6.242, 4.26, 20.395], [-4.731, 1.412, 20.395], [-3.22, 5.685, 20.395], [-1.71, 2.837, 20.395]]}, "structure_relaxed_in_r2scan": {"lattice_angstrom": [[0.0, 7.121, 0.0], [-7.553, 0.0, 0.0], [1.543, -0.487, 39.913]], "species": ["C", "C", "C", "C", "C", "Zr", "Zr", "Zr", "Zr", "Zr", "C", "C", "C", "C", "C", "Zr", "Zr", "Zr", "Zr", "Zr", "F", "F", "F", "F", "F", "F", "F", "F", "F", "F", "F", "F", "C", "C", "C", "C", "C", "C", "C", "C", "C", "C", "C", "C", "C", "C", "C", "C", "C", "C", "C", "C", "C", "C", "C", "C", "C", "C", "C", "C", "C", "C", "C", "C", "C", "C", "C", "C", "C", "C", "C", "C", "C", "C", "C", "C", "C", "C", "C", "C", "C", "C", "C", "C", "C", "C", "C", "C", "C", "C", "C", "C", "C", "C", "C", "C", "C", "C", "C", "C", "C", "C", "C", "C", "C", "C", "C", "C", "C", "C", "C", "C", "C", "C", "C", "C", "C", "C", "C", "C", "C", "C", "C", "C", "C", "C", "C", "C", "C", "C", "C", "C", "C", "C", "C", "C", "C", "C", "C", "C", "C", "C", "C", "C", "C", "C", "C", "C", "C", "C", "C", "C", "C", "C", "C", "C", "C", "C", "C", "C", "C", "C", "C", "C", "C", "C", "C", "C", "C", "C", "C", "C", "C", "C", "C", "C", "C", "C", "C", "C", "C", "C", "C", "C", "C", "C", "C", "C", "C", "C", "C", "C", "C", "C", "C", "C", "C", "C", "C", "C", "C", "C", "C", "C", "C", "C", "C", "C", "C", "C", "C", "C", "C", "C", "C", "C", "C", "C", "C", "C", "C", "C", "C", "C", "F", "F", "F", "F", "F", "F", "F", "F", "F", "F", "F", "F", "Zr", "Zr", "Zr", "Zr", "Zr", "C", "C", "C", "C", "C", "Zr", "Zr", "Zr", "Zr", "Zr", "C", "C", "C", "C", "C", "Zr", "Zr", "Zr", "Zr", "Zr", "C", "C", "C", "C", "C", "Zr", "Zr", "Zr", "Zr", "Zr", "C", "C", "C", "C", "C"], "cartesian_positions_angstrom": [[-4.019, 1.184, -16.446], [-7.04, 6.881, -16.446], [-5.529, 4.033, -16.446], [-0.997, 2.608, -16.446], [-2.508, 5.457, -16.446], [-6.284, 1.896, -16.475], [-4.774, 6.169, -16.475], [-0.242, 4.744, -16.475], [-1.752, 0.472, -16.475], [-3.263, 3.32, -16.475], [-6.284, 1.895, -14.128], [-0.242, 4.744, -14.128], [-4.773, 6.168, -14.129], [-3.263, 3.32, -14.128], [-1.752, 0.471, -14.127], [-5.529, 4.033, -14.176], [-4.019, 1.184, -14.174], [-7.04, 6.881, -14.175], [-0.997, 2.608, -14.175], [-2.508, 5.457, -14.176], [-3.775, 1.296, -10.626], [-7.561, 6.711, -10.629], [-5.032, 3.153, -10.63], [-6.295, 4.861, -10.631], [-2.516, 6.711, -10.632], [-1.261, 4.861, -10.625], [-3.781, 4.865, -10.63], [-7.547, 3.148, -10.634], [-1.254, 1.295, -10.63], [-2.513, 3.147, -10.628], [-6.285, 1.289, -10.625], [-5.042, 6.714, -10.628], [-7.554, 6.201, -9.386], [-3.774, 1.808, -9.384], [-2.513, 2.642, -9.384], [-5.034, 2.642, -9.388], [-6.294, 5.367, -9.388], [-1.262, 5.369, -9.384], [-6.29, 1.801, -9.384], [-2.518, 6.209, -9.386], [-3.776, 5.372, -9.385], [-7.547, 2.642, -9.388], [-1.253, 1.806, -9.387], [-5.037, 6.205, -9.386], [-7.555, 0.009, -8.187], [-3.774, 0.88, -8.186], [-3.775, 4.439, -8.19], [-6.293, 4.439, -8.189], [-5.034, 3.573, -8.19], [-1.258, 0.879, -8.186], [-1.257, 4.437, -8.187], [-2.517, 3.571, -8.184], [-6.296, 0.874, -8.184], [-2.517, 0.014, -8.185], [-5.032, 0.014, -8.188], [-7.551, 3.572, -8.19], [-3.777, 1.78, -6.927], [-7.553, 6.23, -6.927], [-6.293, 5.341, -6.928], [-1.258, 5.339, -6.928], [-1.257, 1.781, -6.927], [-3.774, 5.339, -6.929], [-5.034, 2.672, -6.928], [-2.518, 2.667, -6.926], [-5.033, 6.232, -6.929], [-2.516, 6.229, -6.93], [0.0, 2.674, -6.929], [-6.294, 1.782, -6.929], [-1.259, 4.452, -5.668], [-7.553, 0.0, -5.67], [-7.552, 3.56, -5.667], [-5.035, 7.121, -5.668], [-6.292, 4.454, -5.668], [-2.516, 3.556, -5.668], [-1.259, 0.891, -5.669], [-5.035, 3.558, -5.666], [-2.517, 7.12, -5.672], [-3.775, 4.45, -5.67], [-3.775, 0.891, -5.669], [-6.294, 0.894, -5.669], [-7.552, 6.235, -4.408], [-7.554, 2.672, -4.406], [-6.294, 5.34, -4.405], [-3.775, 5.338, -4.408], [-2.518, 6.235, -4.409], [-5.034, 2.67, -4.405], [-3.776, 1.777, -4.408], [-2.518, 2.671, -4.405], [-6.294, 1.779, -4.406], [-1.258, 5.341, -4.407], [-5.034, 6.232, -4.408], [-1.258, 1.778, -4.408], [0.0, 0.0, -3.147], [-1.259, 4.451, -3.147], [0.0, 3.561, -3.147], [-1.259, 0.89, -3.147], [-5.036, 0.0, -3.147], [-6.294, 4.451, -3.147], [-5.036, 3.561, -3.147], [-6.294, 0.89, -3.147], [-2.518, 0.0, -3.147], [-3.777, 4.451, -3.147], [-2.518, 3.561, -3.147], [-3.777, 0.89, -3.147], [-6.294, 1.78, -1.888], [0.0, 6.231, -1.888], [-6.294, 5.341, -1.888], [0.0, 2.67, -1.888], [-3.777, 1.78, -1.888], [-5.036, 6.231, -1.888], [-3.777, 5.341, -1.888], [-5.036, 2.67, -1.888], [-1.259, 1.78, -1.888], [-2.518, 6.231, -1.888], [-1.259, 5.341, -1.888], [-2.518, 2.67, -1.888], [-5.036, 3.561, -0.629], [-6.294, 0.89, -0.629], [-5.036, 0.0, -0.629], [-6.294, 4.451, -0.629], [-2.518, 3.561, -0.629], [-3.777, 0.89, -0.629], [-2.518, 0.0, -0.629], [-3.777, 4.451, -0.629], [0.0, 3.561, -0.629], [-1.259, 0.89, -0.629], [0.0, 0.0, -0.629], [-1.259, 4.451, -0.629], [-3.777, 5.341, 0.629], [-5.036, 2.67, 0.629], [-3.777, 1.78, 0.629], [-5.036, 6.231, 0.629], [-1.259, 5.341, 0.629], [-2.518, 2.67, 0.629], [-1.259, 1.78, 0.629], [-2.518, 6.231, 0.629], [-6.294, 5.341, 0.629], [-7.553, 2.67, 0.629], [-6.294, 1.78, 0.629], [-7.553, 6.231, 0.629], [-2.518, 0.0, 1.888], [-3.777, 4.451, 1.888], [-2.518, 3.561, 1.888], [-3.777, 0.89, 1.888], [0.0, 0.0, 1.888], [-1.259, 4.451, 1.888], [0.0, 3.561, 1.888], [-1.259, 0.89, 1.888], [-5.036, 0.0, 1.888], [-6.294, 4.451, 1.888], [-5.036, 3.561, 1.888], [-6.294, 0.89, 1.888], [-1.259, 1.78, 3.147], [-2.518, 6.231, 3.147], [-1.259, 5.341, 3.147], [-2.518, 2.67, 3.147], [-6.294, 1.78, 3.147], [-7.553, 6.231, 3.147], [-6.294, 5.341, 3.147], [-7.553, 2.67, 3.147], [-3.777, 1.78, 3.147], [-5.036, 6.231, 3.147], [-3.777, 5.341, 3.147], [-5.036, 2.67, 3.147], [0.001, 3.56, 4.407], [-5.038, -0.001, 4.405], [-5.037, 3.561, 4.403], [-2.514, 3.558, 4.407], [-1.257, 0.892, 4.404], [-7.555, -0.003, 4.406], [-1.257, 4.452, 4.404], [-3.775, 4.449, 4.406], [-2.516, -0.001, 4.409], [-6.298, 0.891, 4.405], [-6.294, 4.454, 4.407], [-3.778, 0.892, 4.409], [-5.036, 6.234, 5.667], [-6.295, 1.779, 5.666], [-0.001, 2.671, 5.666], [-3.776, 1.784, 5.67], [-2.513, 2.671, 5.669], [-2.514, 6.229, 5.669], [-1.254, 5.337, 5.664], [-7.554, 6.233, 5.666], [-1.257, 1.775, 5.666], [-5.038, 2.675, 5.665], [-6.297, 5.344, 5.665], [-3.777, 5.34, 5.666], [-7.553, 3.56, 6.925], [-5.034, -0.0, 6.929], [-1.258, 4.452, 6.925], [-3.775, 0.891, 6.929], [-6.295, 0.888, 6.923], [-5.038, 3.564, 6.926], [-2.515, 0.0, 6.927], [-1.255, 0.889, 6.926], [-7.552, -0.002, 6.923], [-2.516, 3.56, 6.927], [-3.775, 4.45, 6.927], [-6.297, 4.455, 6.923], [-7.556, 2.659, 8.185], [-1.253, 5.356, 8.182], [-5.032, 6.219, 8.186], [-3.776, 1.795, 8.189], [-2.516, 6.219, 8.187], [-6.298, 1.79, 8.183], [-5.038, 2.658, 8.182], [-1.262, 1.793, 8.183], [-2.519, 2.662, 8.189], [-3.774, 5.351, 8.187], [-6.291, 5.354, 8.186], [-7.546, 6.222, 8.186], [-1.254, 4.431, 9.385], [-5.036, 0.024, 9.386], [-3.78, 0.864, 9.386], [-7.549, 3.59, 9.383], [-6.295, 0.862, 9.382], [-2.521, 0.028, 9.385], [-5.03, 3.584, 9.384], [-2.511, 3.59, 9.388], [-1.263, 0.867, 9.384], [-6.287, 4.423, 9.384], [-3.772, 4.421, 9.384], [-0.006, 0.031, 9.384], [-5.031, 6.648, 10.632], [-1.259, 4.934, 10.631], [-2.509, 6.636, 10.627], [-7.559, 3.078, 10.627], [-6.292, 1.369, 10.627], [-5.041, 3.09, 10.632], [-2.537, 3.087, 10.634], [-3.764, 1.374, 10.628], [-1.255, 1.36, 10.632], [-3.778, 4.926, 10.627], [-6.29, 4.942, 10.624], [-7.553, 6.64, 10.627], [-6.252, 4.258, 14.053], [-4.741, 1.409, 14.056], [-0.209, 7.106, 14.052], [-3.23, 5.681, 14.057], [-1.72, 2.833, 14.056], [-5.497, 6.393, 14.01], [-7.008, 2.121, 14.009], [-0.966, 4.97, 14.01], [-3.986, 3.545, 14.012], [-2.476, 0.697, 14.012], [-7.007, 2.121, 16.353], [-5.497, 6.393, 16.353], [-0.964, 4.969, 16.354], [-3.986, 3.545, 16.354], [-2.475, 0.696, 16.354], [-3.231, 5.682, 16.326], [-6.252, 4.257, 16.324], [-1.72, 2.833, 16.326], [-4.742, 1.409, 16.326], [-0.209, 7.106, 16.325], [-3.23, 5.681, 18.712], [-1.72, 2.833, 18.712], [-0.209, 7.106, 18.712], [-6.252, 4.257, 18.712], [-4.741, 1.408, 18.712], [-7.007, 2.121, 18.704], [-5.497, 6.394, 18.704], [-3.986, 3.545, 18.704], [-2.475, 0.697, 18.704], [-0.965, 4.97, 18.704], [-3.986, 3.545, 21.08], [-2.475, 0.696, 21.08], [-0.964, 4.969, 21.08], [-7.007, 2.121, 21.08], [-5.496, 6.393, 21.08], [-0.21, 7.106, 21.089], [-6.252, 4.257, 21.088], [-4.741, 1.409, 21.089], [-3.231, 5.682, 21.089], [-1.72, 2.833, 21.089]]}}, {"contact_face": "(100)", "contact_strains_percent": [6.9, 0.8], "area_angstrom2": 35.9, "formula": "C122F16Zr18", "electron_barrier_eV": 0.56, "hole_barrier_eV": 4.74, "interface_energy_J_per_m2": -2.9, "k_mesh": [6, 4, 1], "largest_force_eV_per_angstrom": 0.315, "relaxation_settled": true, "thickest_mixed_layer_angstrom": 0.0, "contact_atoms": 36, "contact_atoms_over_3.6_angstrom_from_the_semiconductors": 36, "structure_from_the_learned_potential": {"lattice_angstrom": [[-5.035, 0.0, 0.0], [-2.518, -7.121, 0.0], [-2.493, -1.704, 34.468]], "species": ["C", "C", "C", "Zr", "Zr", "Zr", "C", "C", "C", "Zr", "Zr", "Zr", "F", "F", "F", "F", "F", "F", "F", "F", "C", "C", "C", "C", "C", "C", "C", "C", "C", "C", "C", "C", "C", "C", "C", "C", "C", "C", "C", "C", "C", "C", "C", "C", "C", "C", "C", "C", "C", "C", "C", "C", "C", "C", "C", "C", "C", "C", "C", "C", "C", "C", "C", "C", "C", "C", "C", "C", "C", "C", "C", "C", "C", "C", "C", "C", "C", "C", "C", "C", "C", "C", "C", "C", "C", "C", "C", "C", "C", "C", "C", "C", "C", "C", "C", "C", "C", "C", "C", "C", "C", "C", "C", "C", "C", "C", "C", "C", "C", "C", "C", "C", "C", "C", "C", "C", "C", "C", "C", "C", "C", "C", "C", "C", "F", "F", "F", "F", "F", "F", "F", "F", "Zr", "Zr", "Zr", "C", "C", "C", "Zr", "Zr", "Zr", "C", "C", "C", "Zr", "Zr", "Zr", "C", "C", "C", "Zr", "Zr", "Zr", "C", "C", "C"], "cartesian_positions_angstrom": [[-4.992, -3.824, -13.104], [-2.474, -6.195, -13.101], [-2.474, -1.448, -13.099], [-2.467, -3.816, -13.138], [-4.984, -6.197, -13.138], [-4.986, -1.45, -13.135], [-4.939, -6.194, -10.902], [-2.417, -3.816, -10.904], [-4.929, -1.447, -10.899], [-5.024, -3.83, -10.845], [-2.501, -6.196, -10.848], [-2.512, -1.444, -10.823], [-5.035, -4.018, -8.174], [-2.526, -0.444, -8.147], [-6.295, -5.857, -8.082], [-1.248, -2.288, -8.094], [-2.512, -3.994, -8.114], [-3.772, -5.86, -8.089], [-5.032, -0.446, -8.13], [-3.785, -2.3, -8.089], [-5.036, -4.485, -6.877], [-2.521, -0.931, -6.858], [-6.298, -5.305, -6.842], [-1.259, -1.755, -6.846], [-3.777, -5.312, -6.849], [-3.783, -1.753, -6.846], [-5.041, -0.917, -6.856], [-2.522, -4.479, -6.848], [-5.033, -3.548, -5.674], [-5.036, -7.106, -5.661], [-6.294, -6.244, -5.658], [-3.776, -2.682, -5.654], [-1.257, -2.687, -5.654], [-3.781, -6.24, -5.659], [-2.517, -3.542, -5.655], [-2.521, -7.104, -5.665], [-2.516, -0.898, -4.401], [-1.256, -1.782, -4.403], [-5.038, -4.451, -4.401], [-2.521, -4.449, -4.405], [-6.295, -5.34, -4.402], [-3.782, -1.782, -4.4], [-3.779, -5.343, -4.399], [-5.038, -0.882, -4.404], [-5.036, -3.561, -3.147], [-6.294, -6.231, -3.147], [-2.518, -3.561, -3.147], [-3.777, -6.231, -3.147], [-2.518, 0.0, -3.147], [-3.777, -2.67, -3.147], [0.0, 0.0, -3.147], [-1.259, -2.67, -3.147], [-3.777, -1.78, -1.888], [-5.036, -4.451, -1.888], [-1.259, -1.78, -1.888], [-2.518, -4.451, -1.888], [-3.777, -5.341, -1.888], [-2.518, -0.89, -1.888], [-6.294, -5.341, -1.888], [-5.036, -0.89, -1.888], [-2.518, 0.0, -0.629], [-3.777, -2.67, -0.629], [0.0, 0.0, -0.629], [-1.259, -2.67, -0.629], [-2.518, -3.561, -0.629], [-3.777, -6.231, -0.629], [-5.036, -3.561, -0.629], [-6.294, -6.231, -0.629], [-3.777, -5.341, 0.629], [-2.518, -0.89, 0.629], [-6.294, -5.341, 0.629], [-5.036, -0.89, 0.629], [-1.259, -1.78, 0.629], [-2.518, -4.451, 0.629], [-3.777, -1.78, 0.629], [-5.036, -4.451, 0.629], [-2.518, -3.561, 1.888], [-3.777, -6.231, 1.888], [-5.036, -3.561, 1.888], [-6.294, -6.231, 1.888], [0.0, 0.0, 1.888], [-1.259, -2.67, 1.888], [-2.518, 0.0, 1.888], [-3.777, -2.67, 1.888], [-1.259, -1.78, 3.147], [-2.518, -4.451, 3.147], [-3.777, -1.78, 3.147], [-5.036, -4.451, 3.147], [-6.294, -5.341, 3.147], [-5.036, -0.89, 3.147], [-3.777, -5.341, 3.147], [-2.518, -0.89, 3.147], [-3.774, -2.668, 4.403], [-1.258, -2.665, 4.4], [-6.297, -6.232, 4.402], [-3.777, -6.233, 4.401], [-2.521, -0.003, 4.4], [-5.035, -3.558, 4.406], [-5.036, 0.003, 4.4], [-2.514, -3.556, 4.405], [-3.776, -1.776, 5.658], [-5.038, -4.455, 5.662], [-1.258, -1.779, 5.657], [-2.515, -0.891, 5.657], [-6.298, -5.343, 5.658], [-5.038, -0.891, 5.654], [-3.775, -5.341, 5.658], [-2.517, -4.452, 5.658], [-5.036, -3.544, 6.916], [-5.032, -7.111, 6.914], [-3.778, -2.686, 6.914], [-1.255, -2.682, 6.914], [-6.293, -6.25, 6.912], [-3.776, -6.247, 6.915], [-2.513, -3.539, 6.918], [-0.001, 0.017, 6.926], [-2.514, -0.926, 8.1], [-5.034, -4.481, 8.112], [-3.778, -5.316, 8.108], [-1.258, -1.754, 8.105], [-3.781, -1.746, 8.1], [-6.289, -5.316, 8.102], [-2.516, -4.484, 8.116], [-5.041, -0.922, 8.122], [-2.513, -0.434, 9.365], [-5.035, -4.004, 9.389], [-6.295, -5.861, 9.345], [-3.779, -5.845, 9.36], [-3.77, -2.288, 9.348], [-1.243, -2.286, 9.356], [-5.04, -0.434, 9.415], [-2.501, -3.997, 9.396], [-5.007, -5.514, 12.062], [-5.006, -0.78, 12.064], [-2.491, -3.152, 12.073], [-2.395, -0.77, 12.133], [-4.908, -3.143, 12.132], [-2.392, -5.52, 12.135], [-2.446, -0.769, 14.37], [-4.964, -3.144, 14.372], [-2.446, -5.523, 14.371], [-4.972, -5.52, 14.334], [-2.455, -3.148, 14.334], [-4.973, -0.774, 14.338], [-2.45, -3.146, 16.681], [-4.967, -0.773, 16.681], [-4.968, -5.519, 16.68], [-2.439, -0.774, 16.694], [-2.438, -5.521, 16.693], [-4.956, -3.147, 16.695], [-4.967, -3.148, 19.02], [-2.448, -0.774, 19.019], [-2.448, -5.522, 19.018], [-4.956, -0.776, 19.007], [-4.956, -5.523, 19.005], [-2.437, -3.15, 19.007]]}, "structure_relaxed_in_r2scan": {"lattice_angstrom": [[-5.035, 0.0, 0.0], [-2.518, -7.121, 0.0], [-2.508, -1.652, 35.674]], "species": ["C", "C", "C", "Zr", "Zr", "Zr", "C", "C", "C", "Zr", "Zr", "Zr", "F", "F", "F", "F", "F", "F", "F", "F", "C", "C", "C", "C", "C", "C", "C", "C", "C", "C", "C", "C", "C", "C", "C", "C", "C", "C", "C", "C", "C", "C", "C", "C", "C", "C", "C", "C", "C", "C", "C", "C", "C", "C", "C", "C", "C", "C", "C", "C", "C", "C", "C", "C", "C", "C", "C", "C", "C", "C", "C", "C", "C", "C", "C", "C", "C", "C", "C", "C", "C", "C", "C", "C", "C", "C", "C", "C", "C", "C", "C", "C", "C", "C", "C", "C", "C", "C", "C", "C", "C", "C", "C", "C", "C", "C", "C", "C", "C", "C", "C", "C", "C", "C", "C", "C", "C", "C", "C", "C", "C", "C", "C", "C", "F", "F", "F", "F", "F", "F", "F", "F", "Zr", "Zr", "Zr", "C", "C", "C", "Zr", "Zr", "Zr", "C", "C", "C", "Zr", "Zr", "Zr", "C", "C", "C", "Zr", "Zr", "Zr", "C", "C", "C"], "cartesian_positions_angstrom": [[-4.957, -3.848, -13.766], [-2.44, -6.222, -13.768], [-2.44, -1.474, -13.767], [-2.452, -3.85, -13.795], [-4.97, -6.224, -13.794], [-4.969, -1.477, -13.794], [-4.947, -6.216, -11.517], [-2.432, -3.84, -11.516], [-4.951, -1.467, -11.517], [-4.966, -3.852, -11.567], [-2.45, -6.226, -11.57], [-2.447, -1.478, -11.568], [-5.03, -3.967, -8.1], [-2.509, -0.397, -8.101], [-6.302, -5.81, -8.111], [-1.264, -2.252, -8.108], [-2.511, -3.969, -8.101], [-3.779, -5.822, -8.107], [-5.039, -0.394, -8.099], [-3.781, -2.253, -8.108], [-5.035, -4.482, -6.861], [-2.518, -0.914, -6.863], [-6.294, -5.315, -6.863], [-1.261, -1.75, -6.862], [-3.776, -5.317, -6.863], [-3.776, -1.75, -6.862], [-5.037, -0.914, -6.86], [-2.517, -4.479, -6.859], [-5.036, -3.548, -5.666], [-5.037, -7.11, -5.663], [-6.294, -6.245, -5.664], [-3.778, -2.685, -5.666], [-1.258, -2.685, -5.666], [-3.778, -6.246, -5.662], [-2.518, -3.549, -5.662], [-2.518, -7.108, -5.66], [-2.519, -0.894, -4.405], [-1.257, -1.781, -4.407], [-5.035, -4.453, -4.407], [-2.518, -4.452, -4.405], [-6.294, -5.34, -4.405], [-3.779, -1.781, -4.407], [-3.776, -5.34, -4.405], [-5.035, -0.891, -4.404], [-5.036, -3.561, -3.147], [-6.294, -6.231, -3.147], [-2.518, -3.561, -3.147], [-3.777, -6.231, -3.147], [-2.518, 0.0, -3.147], [-3.777, -2.67, -3.147], [0.0, 0.0, -3.147], [-1.259, -2.67, -3.147], [-3.777, -1.78, -1.888], [-5.036, -4.451, -1.888], [-1.259, -1.78, -1.888], [-2.518, -4.451, -1.888], [-3.777, -5.341, -1.888], [-2.518, -0.89, -1.888], [-6.294, -5.341, -1.888], [-5.036, -0.89, -1.888], [-2.518, 0.0, -0.629], [-3.777, -2.67, -0.629], [0.0, 0.0, -0.629], [-1.259, -2.67, -0.629], [-2.518, -3.561, -0.629], [-3.777, -6.231, -0.629], [-5.036, -3.561, -0.629], [-6.294, -6.231, -0.629], [-3.777, -5.341, 0.629], [-2.518, -0.89, 0.629], [-6.294, -5.341, 0.629], [-5.036, -0.89, 0.629], [-1.259, -1.78, 0.629], [-2.518, -4.451, 0.629], [-3.777, -1.78, 0.629], [-5.036, -4.451, 0.629], [-2.518, -3.561, 1.888], [-3.777, -6.231, 1.888], [-5.036, -3.561, 1.888], [-6.294, -6.231, 1.888], [0.0, 0.0, 1.888], [-1.259, -2.67, 1.888], [-2.518, 0.0, 1.888], [-3.777, -2.67, 1.888], [-1.259, -1.78, 3.147], [-2.518, -4.451, 3.147], [-3.777, -1.78, 3.147], [-5.036, -4.451, 3.147], [-6.294, -5.341, 3.147], [-5.036, -0.89, 3.147], [-3.777, -5.341, 3.147], [-2.518, -0.89, 3.147], [-3.777, -2.669, 4.408], [-1.258, -2.67, 4.407], [-6.295, -6.23, 4.407], [-3.778, -6.23, 4.408], [-2.519, -0.0, 4.408], [-5.036, -3.56, 4.406], [-5.036, 0.001, 4.407], [-2.517, -3.56, 4.408], [-3.776, -1.779, 5.666], [-5.036, -4.452, 5.664], [-1.26, -1.778, 5.664], [-2.518, -0.891, 5.664], [-6.296, -5.339, 5.664], [-5.036, -0.892, 5.666], [-3.777, -5.34, 5.665], [-2.519, -4.451, 5.667], [-5.037, -3.547, 6.921], [-5.036, -7.108, 6.919], [-3.777, -2.683, 6.923], [-1.26, -2.683, 6.92], [-6.295, -6.244, 6.921], [-3.777, -6.243, 6.922], [-2.518, -3.546, 6.925], [-0.0, 0.016, 6.926], [-2.517, -0.916, 8.117], [-5.036, -4.478, 8.119], [-3.778, -5.314, 8.12], [-1.257, -1.753, 8.118], [-3.778, -1.752, 8.121], [-6.296, -5.314, 8.119], [-2.519, -4.478, 8.12], [-5.035, -0.917, 8.125], [-2.517, -0.413, 9.363], [-5.032, -3.972, 9.365], [-6.302, -5.826, 9.361], [-3.784, -5.829, 9.361], [-3.778, -2.261, 9.365], [-1.258, -2.266, 9.36], [-5.034, -0.413, 9.373], [-2.513, -3.97, 9.366], [-4.954, -5.504, 12.713], [-4.956, -0.756, 12.708], [-2.435, -3.131, 12.712], [-2.425, -0.744, 12.663], [-4.946, -3.119, 12.664], [-2.428, -5.494, 12.664], [-2.443, -0.754, 14.938], [-4.96, -3.128, 14.938], [-2.442, -5.503, 14.938], [-4.947, -5.5, 14.911], [-2.429, -3.126, 14.91], [-4.947, -0.752, 14.909], [-2.444, -3.131, 17.249], [-4.962, -0.757, 17.248], [-4.962, -5.504, 17.249], [-2.427, -0.751, 17.241], [-2.427, -5.498, 17.242], [-4.945, -3.125, 17.241], [-4.962, -3.13, 19.568], [-2.445, -0.757, 19.567], [-2.445, -5.504, 19.568], [-4.944, -0.751, 19.576], [-4.945, -5.499, 19.576], [-2.427, -3.124, 19.576]]}}], "notes_on_the_results": {"notes": ["the relaxation of cell 1 stopped before it had settled, so those values aren't a fully relaxed interface's", "at electron barriers under 0.36 eV the Fermi level is inside r²SCAN's own conduction band, whose electrons may hold the barrier up"]}, "run_times": ["structure search with the learned potential PET-MAD, 3 runs (142 to 276 atoms): 757 to 1,459 s each on 16 vCPUs (AMD EPYC, Intel Xeon).", "r²SCAN relaxation in our DFT code, 2 runs (156 to 276 atoms): 633 to 1,985 s each on 16 vCPUs (Intel Xeon).", "r²SCAN single point in our DFT code, 2 runs (156 to 276 atoms): 351 to 1,266 s each on 16 vCPUs (Intel Xeon)."]}